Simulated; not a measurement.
{"formula": "Ca2MgSn3Te6", "space_group": "C2/m", "property": "electric field gradients and quadrupole couplings", "method": {"name": "r²SCAN+rVV10", "program": "dft", "known_error": "In our tests on 74 crystals, 83 quadrupole couplings of various elements lay typically 10% from the measured ones, and within 25% four times in five, though small ones can be far off."}, "notes": ["The gradients are for atoms at rest. Vzz is the tensor's principal value of largest size. A coupling is the size of eQVzz/h, for the isotope's tabulated quadrupole moment Q (Stone, IAEA, INDC(NDS)-0833, 2021). A site's number counts its element's sites in the structure's order.", "Spin–orbit coupling is left out, which can move the gradients at and beside Sn and Te. In our tests it moved some heavy elements' by next to nothing, and Bi's in Bi₂Se₃ by over half.", "The remaining notes are on the crystal's structure and ground state.", "Without spin–orbit coupling, a narrow gap in r²SCAN+rVV10 of a compound of Sb, Te, Hg or Tl can be too wide as well as too narrow."], "caution": "Some of these results are doubtful; see the notes after them.", "structure": {"cell": {"a": 19.424, "b": 4.456, "c": 8.95, "beta": 103.52}, "sites": [["Ca", "4i", 0.3347, 0, 0.6676], ["Mg", "2a", 0, 0, 0], ["Sn", "2c", 0, 0, 0.5], ["Sn", "4i", 0.3343, 0, 0.164], ["Te", "4i", 0.1578, 0, 0.0803], ["Te", "4i", 0.1671, 0, 0.5829], ["Te", "4i", 0.4977, 0, 0.2364]], "relaxed_in": "r²SCAN+rVV10", "starting_structure": "a calculated one from the Alexandria database"}, "values": {"sites": {"Ca": {"Vzz_1e21_V_per_m2": 0.3, "asymmetry": 0.42, "isotope": "43Ca", "quadrupole_coupling_size_MHz": 0.293, "highest_NQR_line_MHz": 0.062}, "Mg": {"Vzz_1e21_V_per_m2": -0.58, "asymmetry": 0.16, "Vzz_axis": "towards a neighbouring Te", "isotope": "25Mg", "quadrupole_coupling_size_MHz": 2.77, "highest_NQR_line_MHz": 0.828}, "Sn1": {"Vzz_1e21_V_per_m2": -1.92, "asymmetry": 0.51}, "Sn2": {"Vzz_1e21_V_per_m2": 1.06, "asymmetry": 0.56}, "Te1": {"Vzz_1e21_V_per_m2": 5.37, "asymmetry": 0.01}, "Te2": {"Vzz_1e21_V_per_m2": 2.21, "asymmetry": 0.78}, "Te3": {"Vzz_1e21_V_per_m2": 4.72, "asymmetry": 0.94}}}, "ground_state": {"method": "r²SCAN+rVV10", "program": "dft", "energy_above_hull_meV_per_atom": 62, "magnetic_order": "none"}, "notes_on_the_results": {"notes": ["Where the asymmetry is near 1, Vzz's sign and axis say little."]}, "run_times": {"this_property": ["r²SCAN+rVV10 single point with electric field gradients (12 atoms, 120 k-points): 12 s on 16 vCPUs (AMD EPYC)."]}}